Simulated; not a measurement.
{"material": "WB on Ga₂AsP(001)", "family": "metallic compounds on III–V and II–VI semiconductors", "design": {"semiconductor": "Ga2AsP", "face": "(001)", "contact": "WB"}, "name": "WB on Ga₂AsP(001)", "semiconductor": "Ga2AsP", "semiconductor_face": "(001)", "contact": "WB", "contact_structure": "relaxed from COD 9008954", "contact_space_group": "I4_1/amd", "spin": "none, so any magnetic order is left out", "terminating_element": null, "segregated_element": null, "method": "Periodic cells of alternating semiconductor and contact, each with two interfaces and its own orientation of the contact, which takes the strain. The learned potential PET-MAD chose each cell's endings and arrangement. Our DFT code then relaxed all but the semiconductor's middle in r²SCAN (PAW, 480 eV). A barrier joins r²SCAN's Fermi level to the bulk's HSE06 band edges through the electrostatic potential in that middle, with spin–orbit coupling in the valence edge. It and the interface energy are means of the cell's two interfaces. The interface energy is against the bulk semiconductor and the strained contact, whose strain energy is the learned potential's, at the chemical potentials given, which are in the middle of any range that is left free, and against the pure element for any added atoms. That with no reservoir has each cell at the potentials that favour it least, of those that the two crystals allow with the difference between the two mixed elements held as given. A relaxation has settled once its forces are under 0.12 eV/Å and the next step promises under 0.03 eV, or once they are under 0.35 eV/Å and two steps have gained under 0.03 eV.", "check_against_measurements": {"summary": "This method failed its comparison with measurements on such contacts. Against 47 published barriers of cleanly laid contacts on III–V crystals, nearly all pure metals and two on an antimony-covered face, it was 0.30 eV off (root mean square), and 0.19 eV too low on average. The difference between two contacts on one crystal was 0.22 eV off, which is worse than the 0.17 eV of predicting none, though the difference between two semiconductors under one metal did beat that. These compounds, the ordered alloys and interface energies are unchecked. So these values are this method's, and aren't known to be a real contact's.", "properties": {}}, "notes": ["with one cell, the barrier is that of the arrangement found, and another search could give a different one", "arsenic's chemical potential is against its layers as r²SCAN relaxed them, which lie much further apart than in grey arsenic", "every interface is clean and at 0 K; the search lets the outer 3 to 4 Å of each crystal mix, which for a reactive metal can take up most or all of the contact, as that may be only 11 Å thick", "the search is short and can miss the lowest arrangement, and the barriers have no image lowering or band bending", "the k-mesh is shifted to leave out the zone's centre, so states at a band's very edge aren't sampled; a negative barrier means that the Fermi level lies in the band, and its size is rough", "VASP supplied the band edges' small steps from the k-mesh to the true extrema, and the spin–orbit shift", "the two mixed elements' chemical potentials differ as the energies of formation of GaAs and GaP do, or as nearly as the contact allows", "Ga₂AsP is an ordered crystal, which stands for the alloy with equal parts"], "caution": "Some of these results are doubtful; see the notes after them.", "electron_barrier_eV": 1.15, "hole_barrier_eV": 0.66, "hse06_band_gap_eV": 1.81, "interface_energy_J_per_m2": 1.89, "interface_energy_with_no_reservoir_J_per_m2": 2.29, "values_are": "means over the cells", "cells_without_a_result": 0, "barrier_standard_error_eV": 0.14, "barrier_standard_error_is": "from the 0.14 eV by which such a contact's cells usually scatter", "chemical_potentials_against_the_elements_eV": {"Ga": -0.44, "As": -0.44, "P": -0.59, "W": -0.38, "B": -0.38}, "cells": [{"contact_face": "(001)", "contact_strains_percent": [-0.7, -0.7], "area_angstrom2": 77.2, "formula": "As26B78Ga45P26W80", "electron_barrier_eV": 1.15, "hole_barrier_eV": 0.66, "interface_energy_J_per_m2": 1.89, "rough_electron_barriers_at_the_semiconductors_upper_and_lower_faces_from_the_field_in_its_middle_eV": [1.02, 1.28], "k_mesh": [4, 4, 1], "largest_force_eV_per_angstrom": 0.101, "relaxation_settled": true, "thickest_mixed_layer_angstrom": 0.0, "contact_atoms": 158, "contact_atoms_over_3.6_angstrom_from_the_semiconductors": 119, "structure_from_the_learned_potential": {"lattice_angstrom": [[-7.861, 3.931, 0.0], [-3.93, -7.861, 0.0], [-1.48, -1.51, 48.002]], "species": ["W", "W", "W", "W", "W", "W", "W", "W", "B", "B", "B", "B", "B", "B", "B", "B", "B", "B", "B", "B", "B", "B", "B", "W", "W", "W", "W", "W", "W", "W", "W", "P", "P", "P", "As", "P", "P", "Ga", "Ga", "Ga", "Ga", "Ga", "As", "As", "As", "As", "As", "Ga", "Ga", "Ga", "Ga", "Ga", "P", "P", "P", "P", "P", "Ga", "Ga", "Ga", "Ga", "Ga", "As", "As", "As", "As", "As", "Ga", "Ga", "Ga", "Ga", "Ga", "P", "P", "P", "P", "P", "Ga", "Ga", "Ga", "Ga", "Ga", "As", "As", "As", "As", "As", "Ga", "Ga", "Ga", "Ga", "Ga", "P", "P", "P", "P", "P", "Ga", "Ga", "Ga", "Ga", "Ga", "As", "As", "As", "As", "As", "Ga", "Ga", "Ga", "Ga", "Ga", "P", "P", "P", "P", "P", "Ga", "Ga", "Ga", "Ga", "Ga", "As", "As", "As", "As", "As", "P", "W", "W", "W", "W", "W", "W", "W", "W", "B", "B", "B", "B", "B", "B", "B", "B", "B", "B", "B", "B", "B", "B", "B", "W", "W", "W", "W", "W", "W", "W", "W", "W", "W", "W", "W", "W", "W", "W", "W", "B", "B", "B", "B", "B", "B", "B", "B", "B", "B", "B", "B", "B", "B", "B", "B", "W", "W", "W", "W", "W", "W", "W", "W", "W", "W", "W", "W", "W", "W", "W", "W", "B", "B", "B", "B", "B", "B", "B", "B", "B", "B", "B", "B", "B", "B", "B", "B", "W", "W", "W", "W", "W", "W", "W", "W", "W", "W", "W", "W", "W", "W", "W", "W", "B", "B", "B", "B", "B", "B", "B", "B", "B", "B", "B", "B", "B", "B", "B", "B", "W", "W", "W", "W", "W", "W", "W", "W"], "cartesian_positions_angstrom": [[-9.309, -2.422, -16.724], [-4.411, -7.332, -16.721], [-3.452, -0.457, -16.7], [-6.366, -1.429, -16.687], [-8.348, -5.365, -16.689], [-7.352, 1.519, -16.683], [-2.439, -3.391, -16.673], [-5.4, -4.387, -16.67], [-10.304, -4.375, -16.001], [-3.441, -5.348, -15.976], [-6.394, -6.344, -15.975], [-1.459, -1.439, -15.968], [-5.385, 0.491, -15.964], [-8.328, -0.45, -15.95], [-7.363, -3.399, -15.945], [-4.409, -2.389, -15.931], [-10.806, -2.877, -15.054], [-1.981, 0.031, -15.052], [-5.882, 1.992, -15.004], [-3.923, -3.879, -14.938], [-8.784, 1.039, -14.896], [-7.827, -1.921, -14.893], [-6.911, -4.885, -14.894], [-3.937, 0.97, -14.262], [-5.862, -2.942, -14.252], [-9.835, -0.925, -14.249], [-7.835, 3.074, -14.239], [-6.834, 0.037, -14.236], [-8.885, -3.882, -14.222], [-2.878, -1.927, -14.192], [-4.948, -5.884, -14.188], [-4.937, -1.0, -13.024], [-10.722, -2.834, -12.887], [-1.949, 0.032, -12.722], [-5.894, 2.001, -12.672], [-5.577, -4.358, -12.295], [-2.253, -3.439, -12.287], [-7.807, -3.928, -11.635], [-7.886, -0.002, -11.635], [-3.883, -0.1, -11.07], [-4.031, -7.816, -11.026], [-3.917, -3.923, -10.797], [-7.863, -1.967, -10.01], [-7.893, -5.827, -9.868], [-7.833, 1.86, -9.833], [-3.949, -5.928, -9.515], [-3.909, -1.935, -9.502], [-5.888, 1.963, -8.359], [-6.02, -1.925, -8.339], [-9.706, -2.011, -8.34], [-6.01, -5.888, -8.269], [-1.857, -1.98, -8.249], [-9.797, -3.955, -6.969], [-1.93, -3.973, -6.961], [-5.933, -3.899, -6.967], [-5.924, 0.02, -6.968], [-1.964, 0.0, -6.936], [-7.861, -3.931, -5.61], [-7.861, 0.0, -5.61], [-3.93, -3.931, -5.61], [-3.93, 0.0, -5.61], [0.0, 0.0, -5.61], [-7.861, -1.965, -4.171], [-7.861, 1.965, -4.171], [-3.93, -1.965, -4.171], [-3.93, 1.965, -4.171], [-3.93, -5.896, -4.171], [-9.826, -1.965, -2.731], [-1.965, -1.965, -2.731], [-5.896, -1.965, -2.731], [-5.896, 1.965, -2.731], [-5.896, -5.896, -2.731], [-9.826, -3.931, -1.39], [-1.965, -3.931, -1.39], [-5.896, -3.931, -1.39], [-5.896, 0.0, -1.39], [-1.965, 0.0, -1.39], [-7.861, -3.931, -0.048], [-7.861, 0.0, -0.048], [-3.93, -3.931, -0.048], [-3.93, 0.0, -0.048], [0.0, 0.0, -0.048], [-7.861, -1.965, 1.39], [-7.861, 1.965, 1.39], [-3.93, -1.965, 1.39], [-3.93, 1.965, 1.39], [-3.93, -5.896, 1.39], [-9.826, -1.965, 2.83], [-1.965, -1.965, 2.83], [-5.896, -1.965, 2.83], [-5.896, 1.965, 2.83], [-5.896, -5.896, 2.83], [-9.826, -3.931, 4.172], [-1.965, -3.931, 4.172], [-5.896, -3.931, 4.172], [-5.896, 0.0, 4.172], [-1.965, 0.0, 4.172], [-7.861, -3.931, 5.513], [-7.861, 0.0, 5.513], [-3.93, -3.931, 5.513], [-3.93, 0.0, 5.513], [0.0, 0.0, 5.513], [-7.872, -1.994, 6.965], [-7.861, 1.965, 6.94], [-3.984, -1.998, 6.958], [-3.878, 1.998, 6.959], [-3.922, -5.868, 6.965], [-1.998, -2.073, 8.331], [-5.863, 2.077, 8.333], [-9.827, -1.965, 8.412], [-5.936, -2.08, 8.441], [-5.856, -5.776, 8.442], [-1.938, -0.036, 9.506], [-5.925, 0.037, 9.51], [-2.049, -3.991, 9.821], [-9.745, -3.869, 9.824], [-5.895, -3.928, 10.026], [-3.932, -0.001, 10.711], [-7.893, 3.758, 10.89], [-7.832, 0.176, 10.893], [-3.898, -4.009, 11.557], [-7.89, -3.857, 11.557], [-4.434, 1.716, 12.26], [-3.423, -1.716, 12.262], [-6.769, -1.144, 12.728], [-5.019, -6.716, 12.729], [-7.86, 1.965, 12.811], [-9.829, -1.963, 12.936], [-7.864, -2.917, 14.265], [-3.924, -4.942, 14.27], [-5.888, 0.984, 14.27], [-1.968, -0.985, 14.273], [-10.87, -3.859, 14.273], [-8.782, -0.07, 14.276], [-6.892, -5.902, 14.315], [-4.897, -1.958, 14.316], [-5.895, -3.93, 14.912], [-3.928, 0.0, 14.94], [-8.888, -4.889, 14.948], [-2.9, -2.972, 14.95], [-9.824, -1.965, 15.065], [-6.862, -0.971, 15.094], [-4.928, -6.889, 15.095], [-4.436, 1.478, 16.007], [-3.421, -1.477, 16.008], [-9.343, -3.454, 16.006], [-2.444, -4.407, 16.01], [-0.482, -0.505, 16.016], [-7.373, 0.505, 16.018], [-6.392, -2.469, 16.042], [-5.395, -5.392, 16.042], [-6.406, 2.447, 16.698], [-1.448, -2.449, 16.7], [-7.365, -4.423, 16.721], [-4.418, -3.441, 16.722], [-5.394, -0.491, 16.742], [-2.459, 0.49, 16.742], [-3.431, -6.386, 16.76], [-8.352, -1.478, 16.761], [-0.489, -0.492, 18.536], [-9.336, -3.447, 18.534], [-2.453, -4.414, 18.534], [-7.369, 0.492, 18.536], [-4.427, 1.479, 18.535], [-5.404, -5.4, 18.545], [-6.384, -2.461, 18.544], [-3.432, -1.479, 18.535], [-1.469, -2.455, 19.24], [-6.39, 2.454, 19.24], [-3.437, -6.385, 19.252], [-8.351, -1.477, 19.251], [-5.4, -0.492, 19.248], [-2.458, 0.492, 19.248], [-7.37, -4.423, 19.245], [-4.418, -3.439, 19.246], [-7.858, 1.966, 20.284], [-8.843, -4.914, 20.283], [-9.823, -1.965, 20.283], [-6.875, -0.982, 20.287], [-3.928, 0.001, 20.281], [-4.911, -6.878, 20.287], [-5.893, -3.93, 20.29], [-2.943, -2.946, 20.283], [-1.963, -0.984, 20.994], [-10.805, -3.932, 20.994], [-3.926, -4.91, 20.997], [-8.842, 0.002, 20.995], [-5.893, 0.985, 20.994], [-6.879, -5.895, 20.995], [-7.86, -2.951, 20.996], [-4.908, -1.966, 20.996], [-2.944, -2.946, 22.795], [-7.857, 1.967, 22.794], [-4.909, -6.877, 22.794], [-9.822, -1.964, 22.794], [-6.875, -0.981, 22.794], [-3.927, 0.002, 22.794], [-8.84, -4.912, 22.795], [-5.892, -3.929, 22.795], [-8.841, 0.002, 23.504], [-5.893, 0.984, 23.503], [-10.806, -3.928, 23.504], [-7.858, -2.946, 23.504], [-4.911, -1.963, 23.504], [-1.963, -0.98, 23.503], [-6.876, -5.894, 23.504], [-3.928, -4.911, 23.504], [-1.47, -2.455, 24.541], [-6.383, 2.458, 24.541], [-3.435, -6.386, 24.541], [-8.348, -1.472, 24.541], [-5.401, -0.49, 24.541], [-2.453, 0.493, 24.541], [-7.366, -4.42, 24.542], [-4.418, -3.438, 24.542], [-2.452, -4.422, 25.252], [-7.365, 0.492, 25.252], [-0.487, -0.491, 25.252], [-9.33, -3.439, 25.252], [-6.382, -2.456, 25.252], [-3.435, -1.474, 25.252], [-4.417, 1.474, 25.252], [-5.399, -5.405, 25.252], [-1.474, -2.455, 27.049], [-6.382, 2.46, 27.05], [-3.435, -6.385, 27.053], [-8.35, -1.474, 27.053], [-5.402, -0.491, 27.052], [-2.455, 0.493, 27.051], [-7.366, -4.422, 27.055], [-4.421, -3.44, 27.054], [-2.454, -4.422, 27.76], [-7.367, 0.492, 27.754], [-0.489, -0.488, 27.757], [-9.33, -3.438, 27.764], [-6.385, -2.458, 27.764], [-3.439, -1.474, 27.761], [-4.418, 1.475, 27.759], [-5.402, -5.404, 27.762], [-8.842, 0.002, 28.796], [-5.89, 0.986, 28.796], [-10.801, -3.927, 28.796], [-7.854, -2.946, 28.803], [-4.913, -1.967, 28.8], [-1.964, -0.98, 28.794], [-6.874, -5.897, 28.8], [-3.926, -4.912, 28.8], [-2.948, -2.95, 29.51], [-7.857, 1.967, 29.498], [-4.907, -6.874, 29.511], [-9.818, -1.963, 29.515], [-6.875, -0.98, 29.509], [-3.93, 0.001, 29.51], [-8.835, -4.911, 29.513], [-5.894, -3.934, 29.52]]}, "structure_relaxed_in_r2scan": {"lattice_angstrom": [[-7.861, 3.931, 0.0], [-3.93, -7.861, 0.0], [-1.484, -1.519, 47.938]], "species": ["W", "W", "W", "W", "W", "W", "W", "W", "B", "B", "B", "B", "B", "B", "B", "B", "B", "B", "B", "B", "B", "B", "B", "W", "W", "W", "W", "W", "W", "W", "W", "P", "P", "P", "As", "P", "P", "Ga", "Ga", "Ga", "Ga", "Ga", "As", "As", "As", "As", "As", "Ga", "Ga", "Ga", "Ga", "Ga", "P", "P", "P", "P", "P", "Ga", "Ga", "Ga", "Ga", "Ga", "As", "As", "As", "As", "As", "Ga", "Ga", "Ga", "Ga", "Ga", "P", "P", "P", "P", "P", "Ga", "Ga", "Ga", "Ga", "Ga", "As", "As", "As", "As", "As", "Ga", "Ga", "Ga", "Ga", "Ga", "P", "P", "P", "P", "P", "Ga", "Ga", "Ga", "Ga", "Ga", "As", "As", "As", "As", "As", "Ga", "Ga", "Ga", "Ga", "Ga", "P", "P", "P", "P", "P", "Ga", "Ga", "Ga", "Ga", "Ga", "As", "As", "As", "As", "As", "P", "W", "W", "W", "W", "W", "W", "W", "W", "B", "B", "B", "B", "B", "B", "B", "B", "B", "B", "B", "B", "B", "B", "B", "W", "W", "W", "W", "W", "W", "W", "W", "W", "W", "W", "W", "W", "W", "W", "W", "B", "B", "B", "B", "B", "B", "B", "B", "B", "B", "B", "B", "B", "B", "B", "B", "W", "W", "W", "W", "W", "W", "W", "W", "W", "W", "W", "W", "W", "W", "W", "W", "B", "B", "B", "B", "B", "B", "B", "B", "B", "B", "B", "B", "B", "B", "B", "B", "W", "W", "W", "W", "W", "W", "W", "W", "W", "W", "W", "W", "W", "W", "W", "W", "B", "B", "B", "B", "B", "B", "B", "B", "B", "B", "B", "B", "B", "B", "B", "B", "W", "W", "W", "W", "W", "W", "W", "W"], "cartesian_positions_angstrom": [[-9.303, -2.42, -16.699], [-4.407, -7.33, -16.7], [-3.474, -0.452, -16.68], [-6.346, -1.415, -16.674], [-8.343, -5.374, -16.676], [-7.347, 1.527, -16.675], [-2.446, -3.37, -16.659], [-5.391, -4.375, -16.656], [-10.3, -4.378, -15.979], [-3.434, -5.346, -15.951], [-6.392, -6.338, -15.967], [-1.448, -1.429, -15.958], [-5.382, 0.485, -15.924], [-8.323, -0.443, -15.942], [-7.367, -3.395, -15.932], [-4.416, -2.364, -15.892], [-10.805, -2.881, -15.021], [-1.983, 0.038, -15.038], [-5.879, 2.002, -14.989], [-3.923, -3.874, -14.934], [-8.784, 1.044, -14.873], [-7.818, -1.911, -14.912], [-6.908, -4.881, -14.864], [-3.944, 0.991, -14.247], [-5.881, -2.945, -14.249], [-9.82, -0.91, -14.249], [-7.826, 3.04, -14.214], [-6.844, 0.048, -14.233], [-8.868, -3.872, -14.218], [-2.863, -1.925, -14.185], [-4.966, -5.864, -14.167], [-4.94, -1.022, -13.002], [-10.695, -2.772, -12.864], [-1.965, 0.042, -12.699], [-5.918, 1.993, -12.62], [-5.579, -4.36, -12.268], [-2.238, -3.416, -12.268], [-7.793, -3.929, -11.608], [-7.893, 0.018, -11.592], [-3.881, -0.082, -11.076], [-4.082, -7.854, -11.052], [-3.902, -3.933, -10.804], [-7.858, -1.965, -10.007], [-7.893, -5.826, -9.845], [-7.832, 1.863, -9.798], [-3.934, -5.954, -9.535], [-3.919, -1.932, -9.514], [-5.883, 1.966, -8.332], [-6.015, -1.925, -8.327], [-9.705, -2.017, -8.332], [-5.987, -5.883, -8.268], [-1.881, -1.986, -8.238], [-9.799, -3.952, -6.954], [-1.936, -3.978, -6.955], [-5.928, -3.898, -6.96], [-5.919, 0.016, -6.955], [-1.965, 0.002, -6.934], [-7.861, -3.931, -5.61], [-7.861, 0.0, -5.61], [-3.93, -3.931, -5.61], [-3.93, 0.0, -5.61], [0.0, 0.0, -5.61], [-7.861, -1.965, -4.171], [-7.861, 1.965, -4.171], [-3.93, -1.965, -4.171], [-3.93, 1.965, -4.171], [-3.93, -5.896, -4.171], [-9.826, -1.965, -2.731], [-1.965, -1.965, -2.731], [-5.896, -1.965, -2.731], [-5.896, 1.965, -2.731], [-5.896, -5.896, -2.731], [-9.826, -3.931, -1.39], [-1.965, -3.931, -1.39], [-5.896, -3.931, -1.39], [-5.896, 0.0, -1.39], [-1.965, 0.0, -1.39], [-7.861, -3.931, -0.048], [-7.861, 0.0, -0.048], [-3.93, -3.931, -0.048], [-3.93, 0.0, -0.048], [0.0, 0.0, -0.048], [-7.861, -1.965, 1.39], [-7.861, 1.965, 1.39], [-3.93, -1.965, 1.39], [-3.93, 1.965, 1.39], [-3.93, -5.896, 1.39], [-9.826, -1.965, 2.83], [-1.965, -1.965, 2.83], [-5.896, -1.965, 2.83], [-5.896, 1.965, 2.83], [-5.896, -5.896, 2.83], [-9.826, -3.931, 4.172], [-1.965, -3.931, 4.172], [-5.896, -3.931, 4.172], [-5.896, 0.0, 4.172], [-1.965, 0.0, 4.172], [-7.861, -3.931, 5.513], [-7.861, 0.0, 5.513], [-3.93, -3.931, 5.513], [-3.93, 0.0, 5.513], [0.0, 0.0, 5.513], [-7.87, -1.988, 6.961], [-7.86, 1.965, 6.947], [-3.983, -1.991, 6.964], [-3.878, 1.992, 6.964], [-3.921, -5.873, 6.961], [-1.997, -2.066, 8.349], [-5.864, 2.067, 8.35], [-9.826, -1.966, 8.41], [-5.939, -2.079, 8.452], [-5.852, -5.782, 8.452], [-1.921, -0.031, 9.542], [-5.94, 0.032, 9.544], [-2.062, -3.994, 9.821], [-9.728, -3.867, 9.823], [-5.894, -3.93, 10.026], [-3.93, 0.001, 10.731], [-7.848, 3.779, 10.927], [-7.874, 0.152, 10.929], [-3.908, -4.023, 11.54], [-7.878, -3.836, 11.542], [-4.429, 1.74, 12.249], [-3.426, -1.737, 12.249], [-6.708, -1.123, 12.768], [-5.078, -6.735, 12.767], [-7.858, 1.967, 12.785], [-9.824, -1.966, 12.895], [-7.861, -2.947, 14.28], [-3.925, -4.912, 14.279], [-5.878, 0.99, 14.278], [-1.976, -0.987, 14.279], [-10.831, -3.854, 14.27], [-8.815, -0.075, 14.268], [-6.908, -5.876, 14.337], [-4.878, -1.983, 14.337], [-5.892, -3.93, 14.963], [-3.928, 0.001, 14.974], [-8.886, -4.897, 14.966], [-2.9, -2.962, 14.966], [-9.823, -1.965, 15.075], [-6.868, -0.974, 15.096], [-4.917, -6.886, 15.096], [-4.435, 1.474, 16.007], [-3.421, -1.472, 16.008], [-9.341, -3.448, 16.021], [-2.443, -4.412, 16.019], [-0.469, -0.532, 15.992], [-7.386, 0.534, 15.99], [-6.398, -2.471, 16.046], [-5.387, -5.388, 16.045], [-6.426, 2.447, 16.711], [-1.428, -2.446, 16.71], [-7.371, -4.414, 16.735], [-4.413, -3.446, 16.734], [-5.41, -0.481, 16.747], [-2.446, 0.483, 16.748], [-3.431, -6.402, 16.772], [-8.353, -1.458, 16.773], [-0.491, -0.489, 18.525], [-9.329, -3.442, 18.528], [-2.456, -4.417, 18.529], [-7.366, 0.491, 18.526], [-4.426, 1.482, 18.515], [-5.4, -5.4, 18.537], [-6.385, -2.459, 18.537], [-3.428, -1.479, 18.516], [-1.466, -2.457, 19.226], [-6.389, 2.46, 19.226], [-3.436, -6.385, 19.239], [-8.349, -1.475, 19.239], [-5.395, -0.491, 19.227], [-2.459, 0.493, 19.228], [-7.367, -4.42, 19.227], [-4.418, -3.439, 19.227], [-7.858, 1.968, 20.277], [-8.842, -4.913, 20.28], [-9.822, -1.965, 20.28], [-6.873, -0.981, 20.28], [-3.927, 0.001, 20.266], [-4.911, -6.879, 20.281], [-5.892, -3.929, 20.29], [-2.942, -2.945, 20.281], [-1.965, -0.981, 20.978], [-10.806, -3.927, 20.984], [-3.928, -4.914, 20.988], [-8.838, -0.0, 20.984], [-5.889, 0.983, 20.979], [-6.875, -5.896, 20.981], [-7.857, -2.947, 20.987], [-4.91, -1.963, 20.98], [-2.945, -2.95, 22.776], [-7.856, 1.966, 22.776], [-4.911, -6.877, 22.78], [-9.821, -1.964, 22.78], [-6.873, -0.983, 22.779], [-3.927, 0.002, 22.779], [-8.84, -4.911, 22.776], [-5.892, -3.929, 22.777], [-8.839, 0.001, 23.479], [-5.891, 0.983, 23.477], [-10.805, -3.929, 23.477], [-7.857, -2.948, 23.477], [-4.91, -1.965, 23.476], [-1.963, -0.982, 23.475], [-6.875, -5.894, 23.478], [-3.928, -4.912, 23.478], [-1.471, -2.455, 24.528], [-6.382, 2.458, 24.529], [-3.436, -6.387, 24.531], [-8.349, -1.472, 24.531], [-5.4, -0.489, 24.529], [-2.453, 0.492, 24.53], [-7.364, -4.421, 24.531], [-4.42, -3.438, 24.53], [-2.453, -4.421, 25.231], [-7.365, 0.493, 25.229], [-0.486, -0.49, 25.224], [-9.332, -3.438, 25.227], [-6.386, -2.454, 25.224], [-3.436, -1.473, 25.226], [-4.416, 1.475, 25.231], [-5.4, -5.404, 25.229], [-1.47, -2.452, 27.021], [-6.382, 2.46, 27.024], [-3.438, -6.39, 27.026], [-8.349, -1.472, 27.024], [-5.404, -0.491, 27.024], [-2.447, 0.493, 27.024], [-7.364, -4.422, 27.027], [-4.422, -3.44, 27.023], [-2.453, -4.421, 27.729], [-7.367, 0.492, 27.721], [-0.488, -0.489, 27.725], [-9.329, -3.436, 27.727], [-6.383, -2.457, 27.733], [-3.438, -1.473, 27.726], [-4.416, 1.473, 27.731], [-5.401, -5.402, 27.73], [-8.845, 0.005, 28.774], [-5.888, 0.985, 28.775], [-10.802, -3.927, 28.774], [-7.854, -2.945, 28.773], [-4.916, -1.967, 28.77], [-1.96, -0.979, 28.77], [-6.872, -5.9, 28.78], [-3.926, -4.912, 28.78], [-2.949, -2.948, 29.478], [-7.856, 1.963, 29.466], [-4.908, -6.87, 29.484], [-9.817, -1.96, 29.486], [-6.876, -0.979, 29.476], [-3.929, -0.0, 29.481], [-8.836, -4.91, 29.487], [-5.895, -3.935, 29.488]]}}], "notes_on_the_results": {"notes": ["in cell 1 the two interfaces together are rich in the semiconductor's anions, as the search could choose among a face's endings and add atoms; a real contact with fewer to draw on could have another barrier", "the search could add or remove atoms at the chemical potentials given, as if from a reservoir, and the interface energy includes what that gained; had the two crystals been their only source, with pure elements left over or the alloy's proportions shifted, the same cells would give 2.29 J/m², or less if those elements reacted in turn", "along (001) this ordered alloy is a stack of pure planes, and the search tried only three of each face's four endings, so which parent compound's layer meets the contact, and a surplus of up to a plane, may come from that limit or from only a slight preference"]}, "run_times": ["structure search with the learned potential PET-MAD, 2 runs (236 to 255 atoms): 1,009 to 1,155 s each on 16 vCPUs (AMD EPYC).", "r²SCAN relaxation in our DFT code (255 atoms): 275 s on 60 vCPUs (Intel Xeon).", "r²SCAN single point in our DFT code (255 atoms): 2,742 s on 60 vCPUs (Intel Xeon)."]}